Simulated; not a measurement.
{"formula": "CaAlF5", "space_group": "P2_1/c", "property": "surface energy and band edges", "of": {"face": "(0 1 1)", "termination": "half a plane of F, with F at 0.62 Å beneath it as cut"}, "method": {"name": "r²SCAN on a slab, with HSE06 for the band edges that are marked so", "program": "dft", "known_error": "In our tests on ten faces, ionisation energies were on average 0.4 eV off in HSE06 and 0.8 in r²SCAN, and up to 1.1 and 1.7 too low (MgO), and seven faces' affinities 0.3 and 0.4 eV off on average, and up to 0.9 and 1.2; the surface energy is untested."}, "notes": ["The band edges are the crystal's own, and leave out the face's states in the gap.", "The cut leaves half of one plane on each side, and a face that ends in a whole plane can have very different values.", "The cut breaks 6.3 Al–F (1.75 to 1.87 Å) and 6.3 Ca–F (2.29 to 2.32 Å) bonds per nm², for the two new faces together.", "The slab is bare and stoichiometric. A learned potential (PET-OMat) chose its cut and starting positions, from which r²SCAN relaxed it, with its middle held. A reconstruction may have been missed.", "The remaining notes are on the crystal's structure and ground state.", "The gap of a halide in r²SCAN is typically 25 to 35% too narrow, by our tests."], "caution": "Some of these results are doubtful; see the notes after them.", "structure": {"cell": {"a": 5.334, "b": 9.83, "c": 7.305, "beta": 109.8}, "sites": [["Ca", "4e", 0.0297, 0.0199, 0.2552], ["Al", "4e", 0.3952, 0.247, 0.5996], ["F", "4e", 0.1182, 0.1265, 0.5562], ["F", "4e", 0.1518, 0.1184, 0.0089], ["F", "4e", 0.3418, 0.6383, 0.3616], ["F", "4e", 0.3634, 0.212, 0.341], ["F", "4e", 0.3879, 0.6092, 0.8159]], "relaxed_in": "r²SCAN", "starting_structure": "a calculated one from the Materials Project", "slab": {"atoms": 84, "thickness_A": 16.9, "surface_cell": {"a": 5.33, "b": 12.25, "gamma": 101.7}}}, "values": {"surface_energy_J_per_m2": 0.63, "ionisation_energy_eV": 9.78, "electron_affinity_eV": 1.56, "ionisation_energy_hse06_eV": 10.9, "electron_affinity_hse06_eV": 1.26, "gap_at_face_eV": 7.12, "filled_surface_states_above_valence_top_eV": 0.75, "empty_surface_states_below_conduction_bottom_eV": 0.35, "tensile_surface_stress_averaged_over_directions_N_per_m": 1.0, "outer_atoms_move_out_from_slab_middle_A": {"F": -0.59}}, "ground_state": {"method": "r²SCAN", "program": "dft", "energy_above_hull_meV_per_atom": 7, "magnetic_order": "none"}, "notes_on_the_results": {"notes": ["Relaxing forms new Al–F bonds of 1.76 Å in place of severed ones.", "It moves F atoms by up to 2.6 Å, so the values are of a face that has rearranged, and may no longer end as it was cut.", "The gap is wider than any in our tests, so the band edges may be off by more than in those.", "Another cut of this face gives 0.65 J/m²."]}, "run_times": {"this_property": ["The learned potential PET-OMat, first guess at the structure, which DFT may not use (28 atoms): 12 s on 4 vCPUs (AMD EPYC).", "The learned potential PET-OMat, screening and relaxations of candidate slabs, 6 runs: from 13 s (at most 128 atoms) to 9.2 min (at most 128 atoms, 12 faces) on 16 vCPUs, summing to 26 min.", "r²SCAN relaxation in a fixed cell, 8 runs (cell with vacuum): from 22 s (56 atoms, 6 k-points, 5 steps) to 2.4 min (252 atoms, 2 k-points, 6 steps) on 16 vCPUs (AMD EPYC), summing to 7.0 min.", "r²SCAN single point, 13 runs: from 9 s (56 atoms, 3 k-points, cell with vacuum) to 98 s (252 atoms, 3 k-points, cell with vacuum) on 16 vCPUs (AMD EPYC), summing to 6.8 min.", "r²SCAN single point, 2 runs (28 atoms): 21 s (48 k-points) and 22 s (40 k-points) on 4 vCPUs (AMD EPYC).", "r²SCAN single point with band energies, 4 runs (cell with vacuum): from 67 s (84 atoms, 8 k-points, bands at 22 k-points) to 5.3 min (252 atoms, 3 k-points, bands at 9 k-points) on 16 vCPUs (AMD EPYC), summing to 9.1 min.", "r²SCAN single point with band energies, 2 runs (28 atoms, bands at 1 k-point): 13 s (18 k-points) and 13 s (24 k-points) on 4 vCPUs (AMD EPYC).", "HSE06 single point (28 atoms, 18 k-points): 16 s on 16 vCPUs (AMD EPYC).", "HSE06 single point, 4 runs (cell with vacuum): from 38 s (56 atoms, 3 k-points) to 4.5 min (168 atoms, 2 k-points) on 16 vCPUs (AMD EPYC), summing to 7.2 min.", "Together these used 15 vCPU-hours.", "These runs were for 4 cuts of its faces together."]}}